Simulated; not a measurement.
{"formula": "CaSbO3", "space_group": "R3", "property": "relaxed structure and formation energy", "method": {"name": "r²SCAN", "program": "dft", "known_error": "On oxides and halides in our tests, it missed measured formation enthalpies by 0.07 eV per atom and volumes by 1% on average. Its competing phases and elements may have used any of our builds. Put on one zero, their energies agreed within 0.13 meV per atom in nine of ten, but about one magnetic run in fifty ended in another state."}, "notes": ["A learned potential took the relaxation's first steps, and DFT finished it. No distortion of lower symmetry was looked for, except any that an order of spins or orbitals brings, so the crystal may be unstable against one.", "The values with spin–orbit coupling rest on a further run, with no atom moved. All the others leave it out.", "The hull is built from a list of measured and predicted phases of these elements, in the same method. Most of those were relaxed by a learned potential and then loosely by DFT, which in a few left the potential's cell as it was.", "A label such as Ca1 counts that element's sites, in the structure's order.", "The formation energy is relative to fcc Ca, rhombohedral Sb and O₂ molecules.", "The gap in r²SCAN is typically 20 to 30% too narrow, by our tests."], "structure": {"cell": {"a": 5.702, "c": 14.846}, "sites": [["Ca", "3a", 0, 0, 0], ["Ca", "3a", 0, 0, 0.2727], ["Sb", "3a", 0, 0, 0.4851], ["Sb", "3a", 0, 0, 0.784], ["O", "9b", 0.0703, 0.7327, 0.5519], ["O", "9b", 0.0801, 0.3774, 0.069]], "relaxed_in": "r²SCAN", "before_relaxation": {"source": "a calculated one from the Open Quantum Materials Database", "space_group": "R3", "cell": {"a": 5.698, "c": 14.793}, "sites": [["Ca", "3a", 0, 0, 0], ["Ca", "3a", 0, 0, 0.2724], ["Sb", "3a", 0, 0, 0.4862], ["Sb", "3a", 0, 0, 0.783], ["O", "9b", 0.0624, 0.7276, 0.5536], ["O", "9b", 0.0728, 0.379, 0.0678]]}}, "values": {"formation_energy_eV_per_atom": -2.206, "energy_above_hull_meV_per_atom": 136, "cohesive_energy_eV_per_atom": 4.84, "band_gap_eV": 2.77, "gap_is_direct": false, "least_direct_gap_eV": 2.82, "density_g_per_cm3": 5.0, "volume_Å3_per_atom": 13.93, "magnetic_order": "none", "formation_energy_with_spin_orbit_eV_per_atom": -2.198, "band_gap_with_spin_orbit_eV": 2.73, "least_direct_gap_with_spin_orbit_eV": 2.79, "dimensions_of_bonding": 3, "is_polar": true, "nearest_neighbours_Å": {"Sb–O": 1.98, "Ca–O": 2.22}, "neighbours": {"Ca1": "6 O (3 at 2.22 and 3 at 2.42 Å) [CaO₆ octahedron, angles 76 to 100°]", "Ca2": "6 O (3 at 2.43 and 3 at 2.48 Å)", "Sb1": "6 O (3 at 1.98 and 3 at 2.02 Å) [SbO₆ octahedron, angles 85 to 98°]", "Sb2": "6 O (3 at 2.28 and 3 at 2.35 Å)", "O1": "2 Sb at 2.02 and 2.28 Å and 2 Ca at 2.42 and 2.43 Å", "O2": "2 Sb at 1.98 and 2.35 Å and 2 Ca at 2.22 and 2.48 Å"}, "shortest_distances_of_other_pairs_Å": {"Ca–Sb": 3.15, "Sb–Sb": 3.33, "Ca–Ca": 3.41}, "lowest_mixture_of_other_formulas": [{"formula": "Ca2Sb2O7", "space_group": "Imma", "share_of_atoms": 0.55, "formation_energy_eV_per_atom": -2.36, "structure_is_from": "the Materials Project"}, {"formula": "Ca2Sb2O5", "space_group": "Pnma", "share_of_atoms": 0.45, "formation_energy_eV_per_atom": -2.322, "structure_is_by_analogy": true}], "energy_above_that_mixture_meV_per_atom": 136}, "notes_on_the_results": {"notes": ["Through its 6 O, each Ca shares a face with 1 Sb, edges with 3 Ca, and corners with 9 Sb. Through its 6 O, each Sb shares a face with 1 Ca, edges with 3 Sb, and corners with 9 Ca.", "Another structure of this formula, one from the Materials Project in space group P2_1/m, lies 46 meV per atom above the crystal.", "No moments survive from a start with parallel spins.", "The band gap is indirect, from a point near k = (0.19, 0.17, 1.44) to the zone-boundary point k = (0, 0, 1.5). The least direct gap lies at the zone-boundary point k = (0, 0, 1.5). Here k is in the reciprocal axes of the conventional cell."]}, "run_times": {"relaxation_and_ground_state": ["The learned potential PET-MAD, first guess at the structure, which DFT may not use (10 atoms): 14 s on 4 vCPUs (AMD EPYC).", "r²SCAN single point, 3 runs (10 atoms): from 8 s (50 k-points) to 17 s (320 k-points) on 4 vCPUs (AMD EPYC), summing to 37 s.", "r²SCAN relaxation (10 atoms, 4×4×4 k-mesh, 7 steps): 14 s on 4 vCPUs (AMD EPYC).", "r²SCAN single point with band energies, 3 runs (10 atoms, 4×4×4 k-mesh): from 12 s (bands at 38 k-points) to 20 s (bands at 90 k-points) on 4 vCPUs (AMD EPYC), summing to 45 s.", "r²SCAN+SOC single point with band energies (10 atoms, 50 k-points, bands at 10 k-points): 15 s on 4 vCPUs (AMD EPYC).", "Together these used 8.3 vCPU-minutes."]}}